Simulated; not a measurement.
{"material": "amorphous Hf₅₄Ta₂₅La₂₁ oxide", "nominal_atomic_percent": {"Hf": 17.88, "La": 6.95, "O": 66.89, "Ta": 8.28}, "how_its_cells_were_made": "The learned potential PET-MAD-S 1.6 cooled 6 melts of about 101 atoms (starting temperature 4100 to 4400 K) at 89 to 98 K/ps, with its pressure corrected to DFT's, to 45% of their starting temperature, and then to 300 K in a few ps. VASP, in r²SCAN+rVV10 without spin, then relaxed each glass's atoms and volume at 0 K. Springs kept the hot anions from pairing. So fast a quench leaves more disorder than a real glass has, and the composition may really crystallise or unmix.", "cell": "Number 5 of 6. One cell's values scatter about the glass's.", "atoms_in_the_cell": {"Hf": 18, "La": 8, "O": 68, "Ta": 8}, "structure": {"method": "A learned potential's quench, last relaxed in r²SCAN+rVV10 by our DFT code.", "cubic_cell_side_angstrom": 11.096, "positions_angstrom": {"Hf": [[0.79, 5.38, 1.01], [2.81, 10.11, 0.87], [0.09, 9.16, 10.9], [0.77, 8.26, 2.74], [8.51, 7.2, 1.39], [9.71, 4.65, 3.58], [6.11, 0.58, 1.66], [9.86, 5.84, 9.5], [4.43, 0.48, 5.47], [6.27, 9.08, 10.74], [7.21, 6.4, 4.28], [3.99, 3.44, 4.05], [8.73, 10.08, 2.78], [4.58, 6.38, 6.04], [3.96, 3.57, 7.61], [8.81, 8.59, 8.31], [9.12, 0.55, 10.44], [4.71, 8.94, 3.22]], "La": [[6.08, 1.72, 9.15], [0.63, 3.05, 9.1], [0.18, 1.67, 1.83], [8.2, 3.63, 0.73], [6.29, 6.0, 9.18], [8.27, 4.42, 6.87], [0.5, 6.18, 5.93], [2.7, 7.03, 9.59]], "O": [[10.42, 9.39, 3.69], [9.52, 0.2, 1.39], [1.03, 8.38, 4.9], [10.72, 4.03, 1.95], [2.94, 1.74, 4.96], [0.77, 5.36, 10.04], [4.24, 8.05, 7.21], [5.47, 2.13, 4.65], [3.64, 9.61, 4.86], [8.19, 9.84, 9.89], [6.45, 2.6, 2.3], [5.13, 5.19, 3.48], [1.52, 3.36, 0.43], [0.13, 6.31, 3.06], [2.99, 5.75, 0.88], [8.49, 6.59, 8.19], [1.94, 3.31, 7.08], [1.09, 10.27, 6.42], [4.9, 1.56, 0.25], [4.02, 5.64, 8.05], [7.93, 8.09, 3.21], [8.07, 5.53, 2.47], [4.99, 10.97, 3.32], [5.33, 7.36, 1.87], [3.86, 3.54, 1.97], [6.6, 6.0, 6.23], [5.84, 4.9, 0.33], [10.03, 2.37, 10.73], [9.13, 6.1, 4.99], [5.46, 10.49, 9.38], [9.88, 8.63, 1.38], [9.81, 5.91, 0.48], [10.5, 4.77, 7.89], [4.58, 1.7, 7.22], [1.6, 7.71, 7.58], [7.58, 4.21, 4.52], [7.2, 9.87, 1.37], [2.13, 9.28, 10.35], [7.45, 7.4, 10.87], [1.01, 7.44, 0.8], [5.53, 7.67, 4.6], [2.82, 6.94, 5.36], [9.04, 2.7, 3.07], [6.75, 8.45, 8.2], [7.49, 0.48, 3.34], [6.11, 10.62, 6.4], [6.0, 3.8, 8.18], [2.46, 1.01, 0.91], [0.91, 10.05, 1.57], [3.38, 3.06, 9.6], [3.54, 10.39, 7.18], [8.44, 1.34, 8.52], [10.3, 7.92, 9.54], [7.96, 2.07, 5.91], [7.39, 1.35, 0.11], [10.94, 10.9, 10.07], [2.86, 8.71, 2.46], [8.31, 4.54, 9.7], [9.99, 8.05, 6.53], [4.83, 10.0, 0.96], [10.81, 1.89, 6.88], [4.85, 7.78, 10.1], [9.62, 10.28, 7.46], [0.42, 1.42, 4.15], [2.01, 3.93, 4.19], [10.73, 3.97, 5.18], [9.3, 10.96, 5.14], [4.22, 4.38, 5.78]], "Ta": [[10.62, 9.57, 5.65], [7.36, 2.36, 3.97], [4.73, 5.61, 1.62], [1.13, 2.64, 5.31], [2.49, 8.84, 6.29], [3.32, 2.64, 0.38], [5.29, 9.62, 7.71], [9.21, 0.96, 6.79]]}}, "density": {"method": "The volume that VASP's r²SCAN+rVV10 gave after the learned potential's quench.", "known_error": "It was 4% from the measured density (root mean square) in 45 oxide glasses and dense films.", "g_per_cm3": 8.34}, "thermal_conductivity": {"method": "Calculated by the harmonic theory of Allen and Feldman, in r²SCAN+rVV10 without spin, by our plane-wave PAW DFT code. That relaxed the cell's atoms again at its volume, to 0.003 eV/Å, and found its force constants by perturbation theory, at 500 eV and Γ. They were interpolated to 4×4×4 wavevectors, with the long-ranged forces of the Born charges. A mode's diffusivity sums its couplings to the others by the heat flux, and we gave that sum's delta function a Gaussian's standard deviation of 1 meV, which is four spacings of the lower half of the modes. The modes have Bose–Einstein statistics, and the structure is frozen at every temperature. Anharmonicity, the long free paths of sound waves, any electrons' heat and a film's interfaces are left out.", "known_error": "It usually reads low, and it failed its check on films. For about 55 bulk oxide glasses at room temperature, it gave a median 0.8 of the measured value, and 0.65 to 1.1 for eight in ten. About a quarter of those were measured as diffusivities, which we multiplied by our own heat capacities. For 19 oxide and nitride films the median was 0.8 too, but that range was 0.5 to 1.6, and it predicted the changes between one laboratory's films no better than assuming none. In–Zn and In–Ga–Zn oxides read 0.45 to 0.75, and no oxide of Hf or Zr could be checked. Other temperatures are nearly unchecked, and the cold values can be much lower still, as Si₃N₄'s was at 100 K.", "at_300_k_w_per_m_k": 0.792, "along_x_y_and_z_at_300_k_w_per_m_k": [0.798, 0.784, 0.792], "by_temperature_w_per_m_k": {"100 K": 0.407, "150 K": 0.551, "200 K": 0.658, "250 K": 0.736, "300 K": 0.792, "400 K": 0.861, "500 K": 0.9, "600 K": 0.924}}, "dielectric_response": {"method": "Perturbation theory in r²SCAN+rVV10 by our DFT code, on a shifted 2×2×2 mesh, with the ions' part from the harmonic modes at Γ. One soft mode can dominate that part in a cell.", "known_error": "These weren't themselves checked against measurements. In 356 oxide cells both constants were a median 2% above those of a method in VASP, whose static constant erred by about 25% against measured oxides. That one was 1.6 to 1.8 times too high for five of nine films with much La or Zr, and only 0.4 to 0.6 of the four highest measured constants, those of Nb₂O₅, SrTa₂O₆, LaLuO₃ and a bismuth borate.", "electronic_dielectric_constant": 4.33, "static_dielectric_constant": 20.5, "mean_born_charges_e": {"Hf": 5.02, "La": 4.32, "O": -2.49, "Ta": 5.58}}, "run_times": ["r²SCAN+rVV10 relaxation, perturbation theory with a field and Allen–Feldman sums in our DFT code (102 atoms): 874 s on 16 vCPUs (AMD EPYC)."]}